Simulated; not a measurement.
{"formula": "GeO2", "space_group": "Fddd", "property": "band gap", "method": {"name": "HSE06, without phonons or spin–orbit coupling, but for the values that name the coupling", "program": "dft", "known_error": "In our tests on crystals other than halides to which it gave 4 to 6 eV, HSE06 missed 14 measured band gaps by 0.4 eV on average, nearly always too narrow, and 28 edges of absorption by as much, either way."}, "values": {"band_gap_eV": 5.36, "gap_type": "direct", "valence_top_at": "Γ", "conduction_bottom_at": "Γ", "least_direct_gap_eV": 5.36, "band_gap_with_spin_orbit_eV": 5.36}, "measured": ["Measured on GeO2 (rutile, P42/mnm): band gap 4.6 eV.", "Measured on GeO2 (rutile, P42/mnm): band gap 4.68 eV.", "Measured on GeO2 (rutile, P42/mnm): optical gap 5.35 eV (direct-allowed transition)."], "structure": {"origin_choice": 2, "cell": {"a": 5.011, "b": 10.126, "c": 15.543}, "sites": [["Ge", "16g", 0.125, 0.125, 0.3126], ["O", "16c", 1, 0, 0], ["O", "16f", 0.125, 0.4465, 0.125]], "relaxed_in": "r²SCAN", "starting_structure": "a calculated one from the Alexandria database"}, "ground_state": {"method": "r²SCAN", "program": "dft", "energy_above_hull_meV_per_atom": 132, "band_gap_eV": 4.13, "magnetic_order": "none"}, "notes_on_the_results": {"notes": ["Spin–orbit coupling doesn't change the gap in r²SCAN on this structure, and so is taken not to change HSE06's.", "The remaining notes are on the crystal's structure and ground state.", "The crystal lies 132 meV per atom above another structure of this formula, one from the Materials Project in space group P4_2/mnm."]}, "run_times": {"this_property": ["HSE06 single point with band energies (12 atoms, 24 k-points, bands at 1 k-point): 13 s on 16 vCPUs (Intel Xeon).", "r²SCAN+SOC single point with band energies (12 atoms, 75 k-points, with a search for the band edges over many further k-points): 9 s on 16 vCPUs (Intel Xeon).", "Together these used 5.9 vCPU-minutes.", "Of these, the runs added for a study of the band edges with spin–orbit coupling (methods run: r²SCAN+SOC) used 2.4 vCPU-minutes.", "A calculation may also rest on runs that weren't added for it."]}}